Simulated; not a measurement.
{"formula": "TlInF6", "space_group": "P-31c", "property": "electric field gradients and quadrupole couplings", "method": {"name": "r²SCAN", "program": "dft", "known_error": "In our tests on 74 crystals, 83 quadrupole couplings of various elements lay typically 10% from the measured ones, and within 25% four times in five, though small ones can be far off."}, "notes": ["The gradients are for atoms at rest. Vzz is the tensor's principal value of largest size. A coupling is the size of eQVzz/h, for the isotope's tabulated quadrupole moment Q (Stone, IAEA, INDC(NDS)-0833, 2021).", "Spin–orbit coupling is left out, which can move the gradients at and beside Tl and In. In our tests it moved some heavy elements' by next to nothing, and Bi's in Bi₂Se₃ by over half.", "We haven't compared a gradient at Tl with measurement, so the known error doesn't cover it.", "The remaining notes are on the crystal's structure and ground state.", "The gap of a halide in r²SCAN is typically 25 to 35% too narrow, by our tests."], "values": {"sites": {"Tl": {"Vzz_1e21_V_per_m2": -5.15, "asymmetry": 0.0}, "In": {"Vzz_1e21_V_per_m2": -2.52, "asymmetry": 0.0, "Vzz_axis": "along c", "isotope": "115In", "quadrupole_coupling_size_MHz": 47.1, "highest_NQR_line_MHz": 7.85}, "F": {"Vzz_1e21_V_per_m2": 13.0, "asymmetry": 0.31}}}, "structure": {"cell": {"a": 5.223, "c": 10.137}, "sites": [["Tl", "2b", 0, 0, 0], ["In", "2c", "1/3", "2/3", 0.25], ["F", "12i", 0.0184, 0.3414, 0.1281]], "relaxed_in": "r²SCAN", "starting_structure": "a calculated one from the Alexandria database"}, "ground_state": {"method": "r²SCAN", "program": "dft", "energy_above_hull_meV_per_atom": 24, "magnetic_order": "none"}, "notes_on_the_results": {"notes": ["By Löwdin's projections, In's p orbital along the axis of Vzz holds 0.32 electrons, and the two across it 0.30 each on average. These counts move charge from anions to cations, so they compare only between sites with like neighbours, and to about 0.03 electron. In our tests an imbalance of under 0.2 electron followed the gradient poorly."]}, "run_times": {"this_property": ["r²SCAN single point with electric field gradients (16 atoms, 196 k-points): 18 s on 4 vCPUs (Intel Xeon).", "r²SCAN single point (16 atoms, 196 k-points): 9 s on 4 vCPUs (AMD EPYC).", "Together these used 1.8 vCPU-minutes."]}}